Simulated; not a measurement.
{"formula": "MnAg3Au12", "space_group": "P4/mmm", "property": "Bader charges", "method": {"name": "r²SCAN, with Bader's analysis of the density", "program": "our DFT code", "known_error": "In our tests on over 100 crystals, our DFT code's and VASP's mean charges of an element differed by 0.01 e in the median, and by about 0.3 e at most, in perchlorates, where our DFT code's match a calculation with all the electrons."}, "notes": ["Sites are numbered by element in the order of the structure's list, and are given only where an element's atoms differ by 0.05 e or more.", "A Bader charge is not an oxidation state: in a salt it's usually smaller, and in an alloy it also counts how the atoms share the space.", "Our own script averages the atoms' charges, and gives any maximum of the density on a bond between two like atoms of a non-metal or metalloid to those atoms.", "Electrons between the atoms, as in an electride, count as an atom's unless the density has a maximum there.", "The values leave out spin–orbit coupling.", "The remaining notes are on the crystal's structure and ground state.", "r²SCAN can give a metal moments that are too large, or that the real one lacks, and can choose the wrong order."], "caution": "The crystal's structure or ground state is in some doubt; see the notes after the results.", "values": {"mean_charges_e": {"Mn": 1.1, "Ag": 0.29, "Au": -0.16}, "charges_of_unlike_sites_e": {"Au1": -0.31, "Au2": -0.1, "Au3": -0.11, "Au4": -0.24, "Au5": -0.1}, "mean_basin_volumes_Å3": {"Mn": 11.1, "Ag": 15.2, "Au": 18.4}}, "structure": {"cell": {"a": 4.114, "c": 16.389}, "sites": [["Mn", "1a", 0, 0, 0], ["Ag", "1b", 0, 0, 0.5], ["Ag", "2g", 0, 0, 0.2491], ["Au", "1c", 0.5, 0.5, 0], ["Au", "1d", 0.5, 0.5, 0.5], ["Au", "2h", 0.5, 0.5, 0.2483], ["Au", "4i", 0, 0.5, 0.1217], ["Au", "4i", 0, 0.5, 0.3743]], "relaxed_in": "r²SCAN", "starting_structure": "a calculated one from the Alexandria database"}, "ground_state": {"method": "r²SCAN", "program": "our DFT code", "energy_above_hull_meV_per_atom": 7, "magnetic_order": "antiferromagnetic"}, "notes_on_the_results": {"notes": ["The remaining notes are on the crystal's structure and ground state.", "In its magnetic order, a distortion strains the crystal by up to 0.2%, which is averaged out in the structure that is given."]}, "run_times": {"this_property": ["Our DFT code, r²SCAN single point with Bader charges (32 atoms, 288 k-points, spin-polarised): 3.8 min on 16 vCPUs (AMD EPYC)."]}}